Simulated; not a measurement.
{"formula": "Sr2Ir3PdGa4", "space_group": "P-4m2", "property": "orbital make-up of the electronic states", "method": {"name": "r²SCAN, with Löwdin's projections of the states", "program": "our DFT code", "known_error": "In our tests on 61 crystals, our DFT code and VASP agreed within 0.05 eV on a centre and 1 point on a share nine times in ten, but another choice of orbitals often changes a share by 10 to 60% of itself, and typically moves a centre by 0.1 eV, or by 0.3 for an early metal's d and 0.7 for a metal's p."}, "notes": ["Our DFT code projects the states on free atoms' orbitals, made orthogonal by Löwdin's method, and our own script averages over energy, so counts and shares are approximate.", "A shell's centre is the mean energy of the middle 80% of its filled states, over all its element's atoms, and its marks are the means around their 10% and 90% points. Its count includes its share of the bonds, so a formally empty shell has one too.", "Energies are from the Fermi level, and states are counted down to −12 eV, or −17 for Ga 4s and Ga 4p. A shell may have gaps between its marks, so its centre is a mean and needn't be a level. Weight in a distant band can pull a mark far out, and the centre too.", "Densities of states are of both spins, and are converged to about 5%, except beside narrow peaks and in dips. Those at the Fermi level are averaged over about 0.1 eV, so beside a steep edge they take in its tail.", "The rest of the states lies in shells that aren't named, such as most elements' outer s, or in no orbital, as between the atoms. Most metals' empty p shells aren't projected on, so their neighbours' counts and shares take in part of that weight.", "The empty d shell of Sr is projected on for the shares, and not for the counts.", "The d shell of Sr is wide enough to take in part of the neighbours' states, so its weight at the Fermi level can be too high.", "These states are calculated without spin–orbit coupling, which would split Ir 5d."], "structure": {"cell": {"a": 4.317, "c": 10.263}, "sites": [["Sr", "2g", 0, 0.5, 0.2476], ["Ir", "1a", 0, 0, 0], ["Ir", "2g", 0, 0.5, 0.6278], ["Pd", "1b", 0.5, 0.5, 0], ["Ga", "1c", 0.5, 0.5, 0.5], ["Ga", "1d", 0, 0, 0.5], ["Ga", "2g", 0, 0.5, 0.8733]], "relaxed_in": "r²SCAN", "starting_structure": "a calculated one from the Alexandria database"}, "values": {"filled_shells": {"Ir 5d": {"electrons_per_atom": 8.3, "centre_eV": -2.43, "lower_mark_eV": -4.3, "upper_mark_eV": -1.3}, "Pd 4d": {"electrons_per_atom": 9.3, "centre_eV": -3.47, "lower_mark_eV": -4.9, "upper_mark_eV": -2.1}, "Ga 4s": {"electrons_per_atom": 1.3, "centre_eV": -6.83, "lower_mark_eV": -8.7, "upper_mark_eV": -2.3}, "Ga 4p": {"electrons_per_atom": 2.2, "centre_eV": -3.27, "lower_mark_eV": -6.2, "upper_mark_eV": -0.7}}, "states_at_the_fermi_level_per_eV_per_atom": 0.38, "mean_states_per_eV_per_atom_in_ranges_from_the_fermi_level": {"−1.5 to 0 eV": 0.43, "−0.3 to 0 eV": 0.38, "0 to 0.3 eV": 0.36, "0 to 1.5 eV": 0.48}, "shares_at_the_fermi_level_percent": {"Ga 4p": 34, "Ir 5d": 33, "Sr 4d": 13, "Ga 4s": 7, "Pd 4d": 4, "the rest": 10}, "states_at_the_fermi_level_per_eV_per_atom_of_its_element": {"Sr 4d": 0.26, "Ir 5d": 0.41, "Pd 4d": 0.15, "Ga 4s": 0.063, "Ga 4p": 0.32}}, "ground_state": {"method": "r²SCAN", "program": "our DFT code", "energy_above_hull_meV_per_atom": 23, "magnetic_order": "none"}, "notes_on_the_results": {"notes": ["Within 1.5 eV of the Fermi level the density of states, per eV and atom and averaged over about 0.1 eV, is highest (0.72) at −1.25 eV. Within 1.5 eV of the Fermi level it is lowest (0.28) at −0.60 eV."]}, "run_times": {"this_property": ["Our DFT code, r²SCAN single point with density of states, 2 runs (10 atoms, 256 k-points, 1,575-point k-mesh for the density of states): 31 to 35 s each on 16 vCPUs (AMD EPYC).", "Of these, the runs added for the analysis of the shells (methods run: r²SCAN) used 8.3 vCPU-minutes.", "Of these, the runs added for the analysis of the Fermi level (methods run: r²SCAN) used 9.3 vCPU-minutes.", "A calculation may also rest on runs that weren't added for it."]}}